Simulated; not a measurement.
{"formula": "HfO2", "space_group": "P4_2/nmc", "property": "a dopant's or impurity's charge states, levels and formation energy", "of": {"defect": "La on Hf's site"}, "series": ["Guests on Hf's site in HfO2 (P4_2/nmc)", "La on Hf's site in different crystals"], "results": {"r²SCAN": {"method": {"name": "r²SCAN supercell at one k-point, searched from several starting structures in PBEsol, corrected for its size, and set against HSE06's band edges, with the energies of the states that are stable or nearly so from a larger supercell of 144 atoms", "program": "VASP 6.6.1 for the supercells and the alignment of the band edges, and our DFT code for the host's permittivities, gap in HSE06 and competing phases, with our own scripts for the search, the relaxations and the size correction", "known_error": "As it's run here, 23 levels of single acceptors were 0.20 eV from measured ones on average, or 48% of their mean depth, and mostly too deep. It gave no value for 1 more, which may be the harder ones. The tests of the method as it's run here weren't blind: the calculation, and our rules for which values count, were refined after results on those cases had been seen, though nothing was fitted to them. With earlier builds and no larger supercell, a blind test missed our pass mark on 15 acceptors, whose depths were 0.20 eV from measured ones on average (75% of the mean depth), and mostly too large. Formation energies were checked only for 8 interstitial 3d metals in Si, and were 0.43 eV (16%) from measured ones on average, and mostly too low.", "formation_energies": "They are VASP's, all raised by 0.02 eV, which is our DFT code's difference from it on single points at a charge of −1, each with its own elements. That is because VASP's PAW files here are lighter."}, "values": {"host_band_gap_in_HSE06_eV": 6.37, "stable_charges": [1, -1, -2], "transition_levels": [{"charges": "+1/-1", "rests_on": "a bond between the host's own O atoms, which the guest hardly binds or doesn't bind, in the structure that was found", "above_valence_band_eV": 1.32, "below_conduction_band_eV": 5.05}, {"charges": "-1/-2", "above_valence_band_eV": 5.73, "below_conduction_band_eV": 0.63}], "formation_energy_with_fermi_level_at_valence_band_top_eV": {"+1": 1.19, "-1": 3.83, "-2": 9.56}, "formation_energy_with_fermi_level_in_mid_gap_eV": 0.65, "growth_for_these_energies": {"favours_the_defect": "most", "chemical_potentials_from_elements_at_0_K_eV": {"La": -8.22, "Hf": -9.07}, "in_equilibrium_with": ["O₂ gas at 1000 K and 1 bar", "solid La₂Hf₂O₇ from the Materials Project"]}, "unpaired_electrons": {"+1": 0, "-1": 0, "-2": 1}, "further_charges_may_be_stable": true}, "bader_charges": {"method": "Bader's partition of r²SCAN's density in our DFT code, on VASP's structures and spins, in units of e. They are usually much smaller than formal charges.", "by_the_cell's_charge": {"+1": {"guest": 2.17, "atom_that_it_replaces": 2.74, "nearest_neighbours": [{"element": "O", "count": 8, "mean_charge": -1.3, "in_the_perfect_crystal": -1.37}]}, "−1": {"guest": 2.13, "atom_that_it_replaces": 2.74, "nearest_neighbours": [{"element": "O", "count": 8, "mean_charge": -1.39, "in_the_perfect_crystal": -1.37}]}, "−2": {"guest": 2.06, "atom_that_it_replaces": 2.74, "nearest_neighbours": [{"element": "O", "count": 8, "mean_charge": -1.41, "in_the_perfect_crystal": -1.37}]}}}, "second_code": {"method": "Our DFT code repeated the stable states in r²SCAN as single points on VASP's structures and spins, with its own PAW files and its own energies of the elements. It then searched each for a lower electronic state, with the spin free and the atoms held. The structures, the band edges, any change in a larger supercell and any hydrogen-like estimate are taken from the first calculation, so those aren't checked.", "levels_above_valence_band": {"(+1/−1)": {"VASP_eV": 1.32, "dft_eV": 1.32, "difference_as_percent_of_the_gap": 0.1}, "(−1/−2)": {"VASP_eV": 5.73, "dft_eV": 5.75, "difference_as_percent_of_the_gap": 0.3}}, "formation_energy_from_the_elements_in_mid_gap": {"VASP_eV": 1.47, "dft_eV": 1.49, "difference_as_percent": 1.4}, "search_by_charge": {"+1": "It found no state more than 0.05 eV lower.", "−1": "It found no state more than 0.05 eV lower.", "−2": "It found no state more than 0.05 eV lower."}}, "g0w0": {"method": "Our DFT code ran G₀W₀ from r²SCAN, without spin–orbit coupling, on the host's own cell, with a k-mesh of 4×4×3, and on the defect's closed shells, with the supercell's 60 sites and one k-point. A closed shell's quasiparticle gives the level with the atoms held, and our own code corrects that for the cell's size, taking its charge as a point. VASP's energy of the relaxation that follows is added where an electron leaves, and subtracted where one arrives. A level that takes several electrons at once is the mean of its steps. These levels weren't converged in the cell's size or checked against measurements, and a d or f level can depend strongly on the functional from which G₀W₀ starts.", "host's_gap_eV": 6.73, "levels": {"(−1/−2)": {"r²SCAN's_level_as_percent_of_HSE06's_gap": 90, "no_value_in_G₀W₀": "Some of the charge went to a band."}}}}, "HSE06": {"method": {"name": "HSE06 supercell at one k-point, with the atoms relaxed from where r²SCAN left them after a search in PBEsol, and corrected for its size, with r²SCAN's changes of energy in a larger supercell of 144 atoms", "program": "Our DFT code, after the semilocal runs in VASP 6.6.1, with our own scripts for the search, the relaxations and the size correction", "known_error": "As it's run here, 22 levels of single acceptors were 0.12 eV from measured ones on average, or 29% of their mean depth. It gave no value for 2 more, which may be the harder ones. The tests of the method as it's run here weren't blind: the calculation, and our rules for which values count, were refined after results on those cases had been seen, though nothing was fitted to them."}, "values": {"host_band_gap_eV": 6.33, "stable_charges": [1, -1, -2], "transition_levels": [{"charges": "+1/-1", "rests_on": "a bond between the host's own O atoms, which the guest hardly binds or doesn't bind, in the structure that was found", "above_valence_band_eV": 1.45, "below_conduction_band_eV": 4.89}, {"charges": "-1/-2", "above_valence_band_eV": 5.89, "below_conduction_band_eV": 0.45}], "further_charges_may_be_stable": true}}, "DD-RSH-CAM": {"method": {"name": "DD-RSH-CAM supercell at one k-point, with the atoms relaxed from where r²SCAN left them after a search in PBEsol, and corrected for its size, with r²SCAN's changes of energy in a larger supercell of 144 atoms", "program": "Our DFT code, after the semilocal runs in VASP 6.6.1, with our own scripts for the search, the relaxations and the size correction", "known_error": "As it's run here, 20 levels of single acceptors were 0.53 eV from measured ones on average, or 122% of their mean depth, and mostly too deep. We count that as a miss. It gave no value for 4 more, which may be the harder ones. The tests of the method as it's run here weren't blind: the calculation, and our rules for which values count, were refined after results on those cases had been seen, though nothing was fitted to them."}, "values": {"host_band_gap_eV": 7.35, "stable_charges": [1, -1, -2], "transition_levels": [{"charges": "+1/-1", "rests_on": "a bond between the host's own O atoms, which the guest hardly binds or doesn't bind, in the structure that was found", "above_valence_band_eV": 2.11, "below_conduction_band_eV": 5.23}, {"charges": "-1/-2", "above_valence_band_eV": 6.57, "below_conduction_band_eV": 0.78}], "further_charges_may_be_stable": true}}}, "formation_energy_from_the_elements_in_mid_gap": {"about": "The guest comes from its element at 0 K, and any atom that it replaces returns to its own, so no compound limits their chemical potentials. The Fermi level is in the middle of HSE06's gap, and each method has its own lowest charge there. The elements have r²SCAN's structures and magnetic orders in each method, but for weak moments and moves worth under 0.05 eV, and any change that r²SCAN found in a larger supercell is added in each. Unless it's noted otherwise, the r²SCAN and rev-vdW-DF2 values are VASP's, shifted by our DFT code's difference from it on single points in r²SCAN. The HSE06 value comes from the same code and supercells as its levels, with no dispersion forces. The rev-vdW-DF2 value comes from single points in VASP on r²SCAN's structures and spins, at each charge within 0.5 eV of the lowest in r²SCAN. HSE06's and rev-vdW-DF2's formation energies haven't been checked against measurements. HSE06's value rests on elemental Hf and La, and a hybrid is poorly suited to a metal with partly filled d bands.", "r²SCAN": {"program": "VASP, shifted towards our DFT code", "charge": -1, "energy_eV": 1.49}, "HSE06": {"program": "our DFT code", "charge": -1, "energy_eV": 1.5, "by_charge_with_fermi_level_at_valence_band_top_eV": {"+1": 1.78, "−1": 4.67, "−2": 10.56}}, "rev-vdW-DF2": {"program": "VASP, shifted towards our DFT code", "charge": -1, "energy_eV": 1.39}, "agreement": {"on_the_sign": "they agree", "spread_eV": 0.11, "spread_as_percent_of_the_mean_size": 8}}, "explaining_quantities": {"about": "These are for the first supercell, and the charges that came out stable, except those whose energy is only an estimate. Each functional relaxes from the last one's structure, and stops once it's predicted to gain under 8 meV more (16 in r²SCAN, after its first step), so distances may be a few hundredths of an Å off its own minimum, or still the last one's. One k-point can split bonds that should be equal, by as much as 6% for a soft centre in a narrow gap, and so a splitting of that size doesn't show a real distortion. A guest's move off its site may be false too. Orbitals are Kohn–Sham ones at the supercell's one k-point, which misses the band edges, and count from that functional's own valence-band top with no correction for the cell's charge, so they aren't transition levels. The nearest atoms needn't all be bonded.", "host_band_edges_on_r²SCAN's_structure_with_the_mean_potentials_aligned": {"r²SCAN": {"valence_band_top_eV": 0.0, "conduction_band_bottom_eV": 5.25}, "HSE06": {"valence_band_top_eV": -0.68, "conduction_band_bottom_eV": 5.68}}, "host_static_permittivity_in_r²SCAN_principal_values": [16.7, 175.3, 175.3], "r²SCAN": {"moments_and_shares": "within VASP's atomic spheres", "nearest_atoms_of_the_replaced_atom_Å": {"O": [2.05, 2.05, 2.05, 2.05, 2.39, 2.39, 2.39, 2.39]}, "by_charge": {"+1": {"nearest_atoms_Å": {"O": [2.36, 2.36, 2.38, 2.46, 2.48, 2.48, 2.55]}, "guest_off_its_site_Å": 0.09, "largest_move_of_a_host_atom_Å": 1.11, "the_cell's_moment_μB": 0, "highest_filled_orbital": {"eV": 0.02, "percent_on_the_guest": 1}, "lowest_empty_orbital": {"eV": 4.18, "percent_on_the_guest": 4}}, "-1": {"no_atom_moved_in_this_functional": true, "nearest_atoms_Å": {"O": [2.34, 2.48, 2.49, 2.49, 2.49]}, "guest_off_its_site_Å": 0.03, "largest_move_of_a_host_atom_Å": 0.3, "the_cell's_moment_μB": 0, "highest_filled_orbital": {"eV": -0.05, "percent_on_the_guest": 1}, "lowest_empty_orbital": {"eV": 5.37, "percent_on_the_guest": 4}}, "-2": {"nearest_atoms_Å": {"O": [2.36, 2.37, 2.39, 2.39, 2.47, 2.48, 2.5, 2.59]}, "guest_off_its_site_Å": 0.07, "largest_move_of_a_host_atom_Å": 0.54, "the_cell's_moment_μB": 1, "moment_on_the_guest_μB": 0.06, "highest_filled_orbital": {"eV": 3.85, "percent_on_the_guest": 9}, "lowest_empty_orbital": {"eV": 4.62, "percent_on_the_guest": 8}}}}, "HSE06": {"moments_and_shares": "Hirshfeld's and Voronoi's, in our DFT code", "nearest_atoms_of_the_replaced_atom_Å": {"O": [2.06, 2.06, 2.06, 2.07, 2.38, 2.38, 2.38, 2.38]}, "by_charge": {"+1": {"nearest_atoms_Å": {"O": [2.35, 2.36, 2.37, 2.46, 2.46, 2.47, 2.53]}, "guest_off_its_site_Å": 0.09, "largest_move_of_a_host_atom_Å": 1.15, "the_cell's_moment_μB": 0, "highest_filled_orbital": {"eV": 0.01, "percent_on_the_guest": 1}, "lowest_empty_orbital": {"eV": 5.88, "percent_on_the_guest": 4}}, "-1": {"nearest_atoms_Å": {"O": [2.34, 2.34, 2.46, 2.47, 2.47, 2.48]}, "guest_off_its_site_Å": 0.02, "largest_move_of_a_host_atom_Å": 0.29, "the_cell's_moment_μB": 0, "highest_filled_orbital": {"eV": -0.05, "percent_on_the_guest": 0}, "lowest_empty_orbital": {"eV": 6.51, "percent_on_the_guest": 4}}, "-2": {"nearest_atoms_Å": {"O": [2.35, 2.36, 2.37, 2.38, 2.45, 2.47, 2.48, 2.57]}, "guest_off_its_site_Å": 0.07, "largest_move_of_a_host_atom_Å": 0.53, "the_cell's_moment_μB": 1, "moment_on_the_guest_μB": 0.11, "highest_filled_orbital": {"eV": 4.43, "percent_on_the_guest": 6}, "lowest_empty_orbital": {"eV": 5.78, "percent_on_the_guest": 6}}}}, "DD-RSH-CAM": {"moments_and_shares": "Hirshfeld's and Voronoi's, in our DFT code", "nearest_atoms_of_the_replaced_atom_Å": {"O": [2.06, 2.06, 2.06, 2.06, 2.38, 2.38, 2.38, 2.39]}, "by_charge": {"+1": {"nearest_atoms_Å": {"O": [2.35, 2.36, 2.37, 2.46, 2.47, 2.47, 2.54]}, "guest_off_its_site_Å": 0.09, "largest_move_of_a_host_atom_Å": 1.16, "the_cell's_moment_μB": 0, "highest_filled_orbital": {"eV": -0.01, "percent_on_the_guest": 0}, "lowest_empty_orbital": {"eV": 7.03, "percent_on_the_guest": 5}}, "-1": {"nearest_atoms_Å": {"O": [2.34, 2.34, 2.34, 2.34, 2.47, 2.47, 2.48, 2.48]}, "guest_off_its_site_Å": 0.02, "largest_move_of_a_host_atom_Å": 0.3, "the_cell's_moment_μB": 0, "highest_filled_orbital": {"eV": -0.07, "percent_on_the_guest": 0}, "lowest_empty_orbital": {"eV": 7.51, "percent_on_the_guest": 5}}, "-2": {"nearest_atoms_Å": {"O": [2.35, 2.36, 2.37, 2.38, 2.46, 2.48, 2.48, 2.57]}, "guest_off_its_site_Å": 0.07, "largest_move_of_a_host_atom_Å": 0.53, "the_cell's_moment_μB": 1, "moment_on_the_guest_μB": 0.11, "highest_filled_orbital": {"eV": 4.8, "percent_on_the_guest": 6}, "lowest_empty_orbital": {"eV": 6.75, "percent_on_the_guest": 6}}}}}, "structure": {"host": {"relaxed_in": "r²SCAN", "relaxed_by": "our DFT code", "origin_choice": 2, "cell": {"a": 3.576, "c": 5.202}, "sites": [["Hf", "2a", 0.75, 0.25, 0.75], ["O", "4d", 0.25, 0.25, 0.0538]], "starting_structure": "a calculated one from the Materials Project"}, "defect_in_r²SCAN": {"supercell_vectors_Å": [[3.576, 7.153, -5.202], [3.576, 7.153, 5.202], [7.153, -3.576, -5.202]], "the_16_nearest_atoms_from_the_guest_by_charge_Å": {"+1": [["O", -0.11, 2.0, 1.18], ["O", -0.11, -2.04, 1.18], ["O", 2.01, 0.04, -1.24], ["O", -2.09, -0.13, -1.13], ["O", 1.91, -0.07, 1.55], ["O", -0.02, 1.9, -1.59], ["O", -0.03, -1.89, -1.61], ["O", -2.0, 0.04, 1.58], ["O", -2.07, -0.05, -2.6], ["Hf", 1.64, 1.69, 2.65], ["Hf", 1.77, -1.64, -2.61], ["Hf", 3.58, -0.12, 0.05], ["Hf", -0.03, -3.59, -0.12], ["Hf", -0.05, 3.62, -0.09], ["Hf", -1.78, -1.78, 2.65], ["Hf", 1.81, -1.94, 2.54]], "-1": [["O", -2.0, 0.01, -1.19], ["O", 2.01, 0.03, -1.19], ["O", -0.01, 2.01, 1.18], ["O", 0.0, -2.02, 1.17], ["O", 0.0, -1.88, -1.62], ["O", -1.9, -0.01, 1.61], ["O", 1.89, 0.0, 1.62], ["O", 0.0, 1.9, -1.61], ["Hf", 3.59, -0.06, 0.06], ["Hf", -3.59, 0.02, 0.06], ["Hf", -0.01, 3.59, -0.1], ["Hf", 0.01, -3.61, -0.1], ["Hf", -1.8, 1.72, -2.64], ["Hf", 1.7, 1.79, 2.68], ["Hf", 1.8, -1.76, -2.64], ["Hf", -1.7, -1.81, 2.67]], "-2": [["O", -2.07, 0.07, -1.12], ["O", -0.2, -2.02, 1.22], ["O", -0.11, 2.07, 1.19], ["O", 2.01, 0.18, -1.28], ["O", -0.06, -1.88, -1.6], ["O", 1.89, 0.03, 1.61], ["O", -0.03, 1.92, -1.6], ["O", -1.98, 0.04, 1.67], ["Hf", 3.49, -0.2, 0.06], ["Hf", 1.75, -1.91, 2.41], ["Hf", 0.0, -3.55, -0.11], ["Hf", 1.73, -1.76, -2.62], ["Hf", 1.57, 1.81, 2.72], ["Hf", -1.87, 1.74, -2.59], ["Hf", -0.11, 3.63, -0.16], ["Hf", -3.65, 0.1, 0.08]]}}}, "notes": {"on all the methods": ["Charges from +1 to −2 were calculated, in a supercell of 60 atoms whose images lie 9.5 Å apart. There, at one mean-value k-point, away from Γ, VASP relaxed 74 defect structures with PBEsol, and then, with r²SCAN, the best at each charge that the defect held. A relaxation stops, often at its first step in the second functional, once it is predicted to gain under 4 meV more in the first or 8 meV in the second (16 after its first step), and that gain is counted. One that runs out of steps may have up to 50 meV left. The size correction (after Kumagai and Oba) uses a static permittivity of 17 to 175 by axis. Of the structures in PBEsol, 40 began from random distortions, at charges of +1, 0, −1 and −2, and 20 of these came to no usable end. Where PBEsol left other forms near the best there, the lowest few were relaxed in r²SCAN too. Next, three in PBEsol began from the best structure of a nearby charge. Last, at +1, nine in PBEsol began with two of the host's O atoms joined, which led to a lower state at a charge of +1. That stage, with its finds carried to nearby charges, lowered the first supercell's own state by 1.09 eV at +1 and 0.10 eV at 0. Since the first supercell's size can decide between close structures, one more of them, at a charge of −2, was relaxed in r²SCAN in a larger one too. No clearly lower state came of that.", "The search didn't go past a charge of +1, at which two O are bonded to each other. Such a state can often take a further hole, so a higher charge may be stable.", "This La has no valence electron left to give once the defect's charge is −1, so at +1 the further holes are on the host's atoms.", "Only the nearest neighbours are listed, so longer bonds may be left out.", "Every value leaves out spin–orbit coupling, which in r²SCAN hardly changes the host's gap.", "The host was relaxed with its symmetry kept. On a coarser k-mesh that both codes took, VASP's gap with the supercell's PAW files differs from our DFT code's in HSE06 by −0.059 eV (−0.9%), and in DD-RSH-CAM by −0.156 eV (−2.1%). The conduction-band bottom is set by our DFT code's gap, so depths below it from VASP's cells would change by as much against VASP's own.", "DD-RSH-CAM's share of exact exchange comes from the electronic permittivity in r²SCAN, and wasn't made self-consistent. Fitted to the screening in the random-phase approximation on r²SCAN's bands, its inverse range is 1.53 Å⁻¹.", "The search can still miss a lower structure. In 91 settled defects of a random sample, twelve further random starting structures at each charge that they held lowered the least energy at some Fermi level by over 0.1 eV in 11, in r²SCAN's first supercell. The median of those falls was 0.4 eV (17% of the gap), and the largest 1.9 eV. Counting unstable charges too, 27 of 424 states fell by over 0.1 eV. This record's values include no such further random structures.", "At a charge of 0, the search's last stage replaced its earlier state, for a gain of under 0.5 eV. That earlier state could still be the lower in a larger supercell or a hybrid.", "To scale any error here, 0.1 eV is 1.6% of this crystal's gap in HSE06. The tests and other runs of ours that the methods' notes cite mostly used earlier builds of the programs."], "on r²SCAN": ["Aligned by the mean electrostatic potential, HSE06's valence-band top lies 0.68 eV below r²SCAN's, and its conduction-band bottom 0.43 eV above r²SCAN's, whose gap is 5.25 eV with the supercell's settings. Unless it is said below, a deep level stays put while those edges move, so its depth changes by that edge's shift.", "With r²SCAN, VASP also relaxed the states that are stable or nearly so in a larger supercell, of 144 atoms whose images lie 12.6 Å apart, and corrected them likewise. That changed their energies by +0.01 eV at +1, −0.05 eV at 0, −0.06 eV at 0 with the hole trapped, +0.05 eV at −1 and +0.24 eV at −2. The results include those changes, while the structures and the relaxation that follows a capture are the first cell's. Any other charge takes the change of the nearest one that was repeated without a trapped carrier. Counting from the valence-band top, the first cell alone gave (+1/−1) at 1.30 eV; (−1/−2) at 5.54 eV. A still larger cell might move (−1/−2) by up to as much again, either way.", "The level (+1/−1) takes more than one electron at once (negative U), and there the charge 0 lies 0.14 eV higher with its hole self-trapped (and its self-interaction taken out).", "At a charge of −2, with one unpaired electron and 47% of the atoms' spin on two Hf and one La, it has 8 O at 2.36 to 2.59 Å, where Hf had 8 O at 2.06 to 2.39 Å.", "The following capture's numbers are only for information, and aren't settled, since one of its two states is never stable. At a charge of 0 the defect can capture an electron from the conduction-band bottom, which frees 5.19 eV. The atoms then move, by 4.2 amu^½ Å in mass-weighted distance, and give 1.53 eV to phonons, so the emission peaks at 3.65 eV. Of that relaxation, 0.44 eV is the correction for the cell's size, mostly for the ions' polarisation beyond it. The motion and its forces are only those within the cell. By the forces that set off that motion, the phonons' mean energy is 51 meV, and so the Huang–Rhys factor is 30. That makes the band 0.66 eV wide at half its height in the cold, and 0.76 eV at 300 K. The two states' parabolas cross 2.2 eV up, which is the classical barrier to capture without light. Any error in HSE06's gap passes into these energies. This capture is at the level (0/−1), 1.18 eV above the valence-band top and 5.19 eV below the conduction-band bottom. That isn't among the levels above, since the state at a charge of 0 misses being stable by 0.14 eV where it comes nearest. In that state the hole traps itself. 56% of its orbital is on one O, with 21% on another O nearby. The first O's 4 bonds to Hf, of 2.04 to 2.69 Å, lengthen by between 0.08 and 0.12 Å. Farther out, one O at 2.59 Å moves most, by 0.41 Å inwards.", "Where La has a partly filled d or f shell, its levels are less sure, since r²SCAN misplaces such a shell.", "With the Fermi level at the valence-band top, the formation energy is 2.65 eV at a charge of 0. By these runs that charge is never stable.", "O₂ is taken as no richer than at 1000 K and 1 bar, and all else is at 0 K. With the Fermi level less than 2.54 eV below the conduction-band bottom its energy is below zero, so it would form until it had pushed the Fermi level back.", "HSE06 often makes so wide a gap too narrow, by a few tenths of an eV or, in the widest, by over 2 eV, so levels may lie further from one edge or both than is given, and one just inside the true gap may be missed. The edges' error also passes into the formation energies of charged states, and of those with a shallow or localised carrier.", "At a charge of +1, some of the holes are in a bond between the host's own O atoms. In r²SCAN the lowest such bond that we found in the perfect crystal, calculated likewise, has its own level (+2/0) 1.29 eV above the valence-band top. The defect's state in r²SCAN lies about as low as it would with such holes in such bonds far away, so the level (+1/−1) is nearly the host's own.", "The chemical potentials rest on energies at 0 K in r²SCAN, by our DFT code, of the elements, the host and any competing phases, each relaxed within its symmetry and searched for lower magnetic states in small cells. Those phases were picked from lists of known and predicted crystals by earlier calculations and learned potentials' estimates, so one may have been missed. Unmeasured cells that seem to be only the host with a little of the guest weren't counted."], "on HSE06": ["Our DFT code then relaxed the perfect cell and five of the defect's structures in HSE06, on the same lattice. The perfect cell's atoms moved by up to 0.02 Å, which gained 0.04 eV, and the defect's structures were given the same moves beforehand. The valence-band top and the gap of 6.33 eV are HSE06's by our DFT code for the crystal's own cell, whose atoms were relaxed likewise, but on a k-mesh and with its symmetry kept. That narrowed the gap by 0.03 eV.", "At each structure's end our DFT code searched for a lower electronic state, with the net spin free. The atoms were held in that search, so it can miss a state that is lower only once they have moved. For the states that count it found none more than 0.03 eV lower.", "With r²SCAN, VASP also relaxed the states that are stable or nearly so in a larger supercell, of 144 atoms whose images lie 12.6 Å apart, and corrected them likewise. That changed their energies by +0.01 eV at +1, −0.06 eV at 0, +0.05 eV at −1 and +0.24 eV at −2. HSE06 wasn't run in that cell, and its energies at those charges are given the same changes. A still larger cell might move a level by up to as much again, either way. Any other charge takes the change of the nearest one that was repeated without a trapped carrier. Where its own hole is spread and not trapped, that state takes the change of the one without it.", "As the Fermi level rises through the gap, the defect's charge goes from +1 to −1, then −2. (+1/−1) lies 1.45 eV above the valence-band top and 4.89 eV below the conduction-band bottom. It takes more than one electron at once (negative U), and there the charge 0 lies 0.56 eV higher. (−1/−2) lies 5.89 eV above the valence-band top and 0.45 eV below the conduction-band bottom.", "Counting from the valence-band top, the study from r²SCAN's energies, in HSE06's gap of 6.37 eV on r²SCAN's structure, has (+1/−1) at 1.32 eV; (−1/−2) at 5.73 eV.", "At a charge of −2, with one unpaired electron and 52% of the atoms' spin on three Hf and one La, it has 8 O at 2.35 to 2.57 Å, where Hf had 8 O at 2.07 to 2.38 Å.", "The defect's own relaxation in HSE06 gained 0.06 eV at +1, 0.02 eV at 0, 0.01 eV at −1 and 0.04 eV at −2.", "Where La has a partly filled d or f shell, its levels are less sure, since its starting structures and spins come from semilocal functionals, and a hybrid too can misplace such a shell.", "HSE06 often makes so wide a gap too narrow, by a few tenths of an eV or, in the widest, by over 2 eV, so levels may lie further from one edge or both than is given, and one just inside the true gap may be missed.", "At a charge of +1, some of the holes are in a bond between the host's own O atoms. In HSE06 the lowest such bond that we found in the perfect crystal, calculated likewise, has its own level (+2/0) 1.45 eV above the valence-band top. The defect's state in HSE06 lies about as low as it would with such holes in such bonds far away, so the level (+1/−1) is nearly the host's own."], "on DD-RSH-CAM": ["Our DFT code then relaxed the perfect cell and five of the defect's structures in DD-RSH-CAM, on the same lattice. The perfect cell's atoms moved by up to 0.02 Å, which gained 0.02 eV, and the defect's structures were given the same moves beforehand. The valence-band top and the gap of 7.35 eV are DD-RSH-CAM's by our DFT code for the crystal's own cell, whose atoms were relaxed likewise, but on a k-mesh and with its symmetry kept. That narrowed the gap by 0.01 eV. DD-RSH-CAM's share of exact exchange falls from 100% at short range to 21% at long range, which is the inverse of the crystal's electronic permittivity, and is half way between at 0.3 Å. Where a band edge is made of d levels whose shell isn't full, DD-RSH-CAM's gap can be far too wide: by 1 to 3 eV in the monoxides from MnO to NiO (Liu et al., 2020, J. Phys.: Condens. Matter 32, 015502). In our tests it is 0.7 eV too wide in TiO₂, whose shell is empty, and in LiCoO₂, whose cobalt has no moment, it is 6.5 eV where HSE06 gives 4.2.", "At each structure's end our DFT code searched for a lower electronic state, with the net spin free. The atoms were held in that search, so it can miss a state that is lower only once they have moved. For the states that count it found none more than 0.03 eV lower.", "With r²SCAN, VASP also relaxed the states that are stable or nearly so in a larger supercell, of 144 atoms whose images lie 12.6 Å apart, and corrected them likewise. That changed their energies by +0.01 eV at +1, −0.06 eV at 0, +0.05 eV at −1 and +0.24 eV at −2. DD-RSH-CAM wasn't run in that cell, and its energies at those charges are given the same changes. A still larger cell might move a level by up to as much again, either way. Any other charge takes the change of the nearest one that was repeated without a trapped carrier. Where its own hole is spread and not trapped, that state takes the change of the one without it.", "As the Fermi level rises through the gap, the defect's charge goes from +1 to −1, then −2. (+1/−1) lies 2.11 eV above the valence-band top and 5.23 eV below the conduction-band bottom. It takes more than one electron at once (negative U), and there the charge 0 lies 0.48 eV higher. (−1/−2) lies 6.57 eV above the valence-band top and 0.78 eV below the conduction-band bottom.", "Counting from the valence-band top, the study from r²SCAN's energies, in HSE06's gap of 6.4 eV, has (+1/−1) at 1.32 eV; (−1/−2) at 5.73 eV. That puts (+1/−1) 5.05 eV and (−1/−2) 0.63 eV below HSE06's conduction-band bottom.", "At a charge of −1, it has 8 O at 2.34 to 2.48 Å, where Hf had 8 O at 2.07 to 2.38 Å. At a charge of −2, with one unpaired electron and 51% of the atoms' spin on three Hf and one La, it has 8 O at 2.35 to 2.57 Å, where Hf had 8 O at 2.07 to 2.38 Å.", "The defect's own relaxation in DD-RSH-CAM gained 0.08 eV at +1, 0.03 eV at 0, 0.01 eV at −1 and 0.03 eV at −2.", "The following capture's numbers are only for information, and aren't settled, since one of its two states isn't counted as stable. At a charge of 0 the defect can capture an electron from the conduction-band bottom, which frees 5.71 eV. The atoms then move, by 4.5 amu^½ Å in mass-weighted distance, and give 1.77 eV to phonons, so the emission peaks at 3.94 eV. Of that relaxation, 0.39 eV is the correction for the cell's size, mostly for the ions' polarisation beyond it. The motion and its forces are only those within the cell. By the forces that set off that motion, the phonons' mean energy is 51 meV, and so the Huang–Rhys factor is 35. That makes the band 0.71 eV wide at half its height in the cold, and 0.82 eV at 300 K. The two states' parabolas cross 2.2 eV up, which is the classical barrier to capture without light. Any error in DD-RSH-CAM's gap passes into these energies. This capture is at the level (0/−1), 1.64 eV above the valence-band top and 5.71 eV below the conduction-band bottom. That isn't among the levels above, since the state at a charge of 0 misses being stable by 0.48 eV where it comes nearest. In that state, with one unpaired electron and 69% of the atoms' spin on one O, it has 8 O at 2.31 to 2.50 Å, where Hf had 8 O at 2.07 to 2.38 Å.", "Where La has a partly filled d or f shell, its levels are less sure, since its starting structures and spins come from semilocal functionals, and a hybrid too can misplace such a shell.", "At a charge of +1, some of the holes are in a bond between the host's own O atoms. In DD-RSH-CAM the lowest such bond that we found in the perfect crystal, calculated likewise, has its own level (+2/0) 2.11 eV above the valence-band top. The defect's state in DD-RSH-CAM lies about as low as it would with such holes in such bonds far away, so the level (+1/−1) is nearly the host's own."]}, "run_times": ["HSE06 single point, with a search for lower states, in our DFT code (60 atoms): 285 s on 8 vCPUs (AMD EPYC).", "HSE06 relaxation, with a search for lower states, in our DFT code, 6 runs (60 atoms): 189 to 979 s each on 8 vCPUs (AMD EPYC, Intel Xeon).", "HSE06 band edges of the host in our DFT code (6 atoms): 10 s on 16 vCPUs (AMD EPYC).", "HSE06 relaxation of the host's own cell in our DFT code (6 atoms): 26 s on 8 vCPUs (Intel Xeon).", "HSE06 band edges of the host in our DFT code (6 atoms): 33 s on 8 vCPUs (Intel Xeon).", "DD-RSH-CAM single point, with a search for lower states, in our DFT code, 2 runs (60 atoms): 412 to 470 s each on 8 vCPUs (AMD EPYC, Intel Xeon).", "DD-RSH-CAM relaxation, with a search for lower states, in our DFT code, 6 runs (60 atoms): 292 to 1,395 s each on 8 vCPUs (AMD EPYC, Intel Xeon).", "DD-RSH-CAM band edges of the host in our DFT code (6 atoms): 11 s on 16 vCPUs (AMD EPYC).", "DD-RSH-CAM relaxation of the host's own cell in our DFT code (6 atoms): 35 s on 8 vCPUs (AMD EPYC).", "DD-RSH-CAM band edges of the host in our DFT code (6 atoms): 24 s on 8 vCPUs (AMD EPYC).", "HSE06 single point of a reference in our DFT code, 2 runs (2 to 4 atoms): 61 to 67 s each on 8 vCPUs (AMD EPYC).", "r²SCAN single point, with a search for lower states, in our DFT code, 4 runs (60 atoms): 50 to 341 s each on 8 vCPUs (AMD EPYC, Intel Xeon).", "r²SCAN single point of a reference in our DFT code, 2 runs (2 to 4 atoms): 5 to 7 s each on 8 vCPUs (AMD EPYC).", "G₀W₀ of the host in our DFT code (6 atoms): 6 s on 16 vCPUs (AMD EPYC).", "G₀W₀ of a doped supercell in our DFT code (60 atoms): 163 s on 16 vCPUs (Intel Xeon)."]}